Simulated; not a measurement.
{"material": "amorphous Si₅₇P₁₆Ti₁₅La₁₂ oxide", "family": "silicate glasses and oxynitrides", "design": {"base": "Si", "second": "Ti", "second_percent": 15, "third": "P", "third_percent": 16, "fourth": "La", "fourth_percent": 12, "nitrogen": 0}, "nominal_atomic_percent": {"La": 3.97, "O": 66.89, "P": 5.3, "Si": 18.87, "Ti": 4.97}, "method": "One cell of this glass, which learned potentials quenched from the melt and DFT then relaxed. One cell's values scatter about the glass's. Springs kept the hot anions from pairing. So fast a quench leaves more disorder than a real glass has, and the composition may really crystallise or unmix. VASP then calculated the cells in r²SCAN+rVV10 at one k-point, without spin. A cell counts as relaxed if no force is over 0.15 eV/Å. A learned potential proposes how the ions follow a strain or a field, and directions in which it slides are pinned. That can leave one cell's modulus a fifth too high. The moduli are Voigt's averages, an upper bound. Neighbours are counted within 1.32 times the cation's usual distance to its three nearest anions, and their means are over the cations. The mean bond length averages each kind of bond's median. The formation energy is from the elements' crystals and molecules, whose runs had their own cutoff and k-meshes, with no correction. The electrons' responses are plain r²SCAN's. The spectrum is of independent electrons on a finer mesh, with the empty bands raised by HSE06's shift. Tauc's line is fitted where α is 30,000 to 200,000 per cm, and no gap is given where it ends well below the cells' lowest transitions. The index is at 633 nm, from ε∞ in a finite field, with that spectrum's dispersion.", "check_against_measurements": {"summary": "Against measurements on dense films and bulk glasses of oxides and oxynitrides, this method's mean error, and its root-mean-square error in a change, were: density 1% low and 5% (45 cases); Young's modulus 18% low and 21% (29 cases); index 1% high and 3% (34 cases); dielectric constant κ 3% low and 37% (76 cases); Tauc gap 13% low and 23% (31 cases, and 1 with no value). Over amorphous materials of all sorts, they were 1% high and 2% for 50 bond lengths, and 1% high and 13% for 53 coordination numbers. No formation energy or thermal conductivity was compared.", "properties": {"density": {"bar": "met", "least_change_taken_as_resolved": "12%"}, "Young's modulus": {"bar": "missed, with an error in a change of 21% (23% among films), against a bar of 11% and 64% for predicting no change", "least_change_taken_as_resolved": "26%"}, "refractive index": {"bar": "missed, with an error in a change of 4.1% among films, against a bar of 3.5% and 19% for predicting no change", "least_change_taken_as_resolved": "7%"}, "dielectric constant κ": {"bar": "missed, with an error in a change of 37% (45% among films), against a bar of 15% and 90% for predicting no change", "least_change_taken_as_resolved": "57%"}, "Tauc gap": {"bar": "missed, with an error in a change of 23%, against a bar of 9% and 39% for predicting no change", "least_change_taken_as_resolved": "26%"}, "mean bond length": {"bar": "missed, with an error in a change of 2.7% among films, against a bar of 2% and 22% for predicting no change", "least_change_taken_as_resolved": "4%"}, "mean coordination number": {"bar": "missed, with an error in a change of 13% (15% among films), against a bar of 10% and 69% for predicting no change", "least_change_taken_as_resolved": "17%"}}}, "atoms_in_the_cell": {"La": 4, "O": 69, "P": 6, "Si": 19, "Ti": 5}, "density_g_per_cm3": 3.167, "youngs_modulus_gpa": 83.855, "mean_coordination": 4.5, "mean_bond_length_angstrom": 1.813, "formation_energy_ev_per_atom": -2.974, "static_dielectric_constant": 7.699, "refractive_index": 1.693, "tauc_gap_ev": 4.592, "bulk_modulus_gpa": 59.32, "shear_modulus_gpa": 33.16, "electronic_dielectric_constant": 2.802, "hse06_gap_between_levels_at_gamma_ev": 4.257, "failures": [], "structure_from_the_learned_potential": {"cubic_cell_side_angstrom": 11.084, "positions_angstrom": {"La": [[2.222, 4.534, 0.773], [8.685, 1.222, 5.971], [5.715, 7.963, 7.91], [0.742, 3.199, 8.765]], "O": [[9.647, 2.406, 9.465], [9.971, 8.137, 6.601], [5.018, 5.898, 1.696], [1.197, 4.72, 4.76], [9.804, 8.992, 9.168], [0.927, 2.351, 2.211], [8.268, 0.431, 3.686], [1.292, 2.482, 10.786], [9.912, 9.487, 0.797], [10.131, 1.476, 0.677], [4.452, 2.867, 5.654], [3.744, 2.479, 0.327], [0.28, 8.649, 3.298], [6.348, 9.962, 3.954], [1.484, 10.567, 7.019], [8.064, 4.566, 10.712], [3.909, 5.303, 5.111], [3.281, 0.742, 2.735], [4.08, 0.482, 5.175], [10.333, 4.708, 3.002], [6.424, 7.688, 2.935], [2.437, 9.794, 4.188], [0.534, 0.475, 9.009], [7.627, 8.935, 10.651], [3.225, 0.661, 9.465], [8.372, 3.453, 2.284], [8.26, 8.359, 4.457], [4.96, 0.396, 0.493], [2.226, 4.948, 7.05], [7.183, 10.432, 1.642], [8.173, 6.334, 6.006], [11.082, 1.644, 6.853], [8.539, 3.899, 5.086], [6.441, 1.458, 5.363], [5.554, 1.973, 9.539], [6.119, 3.629, 1.243], [5.896, 7.99, 5.411], [2.689, 4.469, 9.498], [2.748, 6.793, 0.08], [7.852, 2.041, 0.134], [10.192, 2.381, 4.131], [1.607, 1.31, 4.579], [0.219, 4.831, 10.635], [3.864, 9.488, 7.913], [5.979, 4.463, 3.834], [7.55, 1.183, 7.89], [3.839, 6.679, 8.249], [4.994, 0.959, 7.322], [3.784, 7.821, 2.962], [10.026, 10.605, 7.17], [1.08, 6.392, 8.701], [10.353, 6.595, 4.576], [5.996, 1.144, 2.85], [0.34, 7.471, 10.936], [6.934, 6.294, 8.951], [6.274, 4.586, 6.36], [1.816, 8.725, 1.395], [3.971, 3.531, 2.565], [2.059, 7.109, 5.189], [8.446, 4.425, 7.837], [5.191, 8.48, 0.734], [5.97, 10.511, 9.366], [1.352, 6.276, 2.692], [8.829, 0.087, 10.147], [2.11, 8.967, 10.0], [10.885, 0.13, 3.123], [1.205, 0.013, 0.892], [7.73, 9.29, 7.379], [9.562, 6.251, 9.353]], "P": [[1.828, 7.986, 0.056], [6.704, 8.444, 4.261], [7.018, 0.014, 3.003], [5.045, 1.438, 5.875], [0.29, 0.297, 7.528], [9.172, 1.524, 10.557]], "Si": [[4.31, 1.37, 10.385], [9.271, 9.168, 7.643], [2.608, 5.732, 8.484], [7.671, 3.53, 0.8], [0.318, 5.665, 3.748], [9.247, 7.373, 5.392], [5.284, 4.46, 2.369], [6.158, 0.836, 8.534], [0.709, 1.506, 0.792], [0.389, 1.549, 3.534], [5.005, 7.503, 2.03], [7.881, 4.801, 6.352], [9.105, 9.566, 10.514], [11.076, 6.235, 9.903], [2.36, 5.56, 5.557], [2.782, 0.238, 4.208], [8.183, 5.384, 9.249], [5.15, 4.319, 5.238], [9.3, 3.651, 3.597]], "Ti": [[0.205, 9.836, 1.951], [6.156, 9.889, 0.103], [2.56, 10.217, 8.66], [4.459, 1.736, 1.922], [2.025, 8.063, 3.569]]}}, "structure_relaxed_by_dft": {"cubic_cell_side_angstrom": 11.115, "positions_angstrom": {"La": [[2.266, 4.535, 0.75], [8.682, 1.15, 5.988], [5.722, 7.999, 7.899], [0.747, 3.179, 8.806]], "O": [[9.683, 2.423, 9.511], [9.957, 8.132, 6.637], [5.064, 5.916, 1.696], [1.21, 4.74, 4.737], [9.796, 9.014, 9.185], [0.912, 2.363, 2.236], [8.294, 0.445, 3.672], [1.306, 2.483, 10.833], [9.956, 9.534, 0.776], [10.175, 1.458, 0.669], [4.499, 2.835, 5.638], [3.754, 2.486, 0.347], [0.277, 8.678, 3.294], [6.393, 9.984, 3.935], [1.501, 10.618, 7.052], [8.064, 4.589, 10.738], [3.918, 5.28, 5.122], [3.304, 0.783, 2.778], [4.052, 0.45, 5.246], [10.322, 4.726, 3.046], [6.45, 7.711, 2.938], [2.433, 9.828, 4.147], [0.508, 0.455, 9.043], [7.644, 8.978, 10.697], [3.218, 0.67, 9.506], [8.395, 3.45, 2.291], [8.291, 8.375, 4.453], [4.973, 0.406, 0.503], [2.208, 4.988, 7.047], [7.206, 10.483, 1.628], [8.192, 6.321, 5.969], [11.107, 1.635, 6.892], [8.536, 3.872, 5.116], [6.44, 1.343, 5.383], [5.558, 1.996, 9.588], [6.143, 3.625, 1.251], [5.935, 8.031, 5.412], [2.707, 4.471, 9.493], [2.749, 6.823, 0.082], [7.891, 2.048, 0.139], [10.21, 2.384, 4.162], [1.603, 1.313, 4.61], [0.242, 4.839, 10.675], [3.876, 9.538, 7.988], [6.004, 4.46, 3.842], [7.563, 1.245, 7.918], [3.852, 6.694, 8.245], [4.996, 0.995, 7.37], [3.8, 7.821, 2.952], [10.083, 10.611, 7.181], [1.095, 6.405, 8.744], [10.415, 6.64, 4.594], [6.013, 1.139, 2.86], [0.339, 7.485, 10.969], [6.983, 6.361, 8.953], [6.285, 4.579, 6.38], [1.812, 8.74, 1.405], [3.995, 3.552, 2.565], [2.091, 7.128, 5.16], [8.464, 4.459, 7.863], [5.208, 8.515, 0.738], [6.004, 10.57, 9.403], [1.328, 6.301, 2.672], [8.853, 0.103, 10.165], [2.083, 9.001, 10.053], [10.908, 0.134, 3.145], [1.243, 0.023, 0.937], [7.748, 9.397, 7.355], [9.6, 6.253, 9.393]], "P": [[1.818, 8.007, 0.067], [6.739, 8.47, 4.256], [7.047, 0.019, 2.996], [5.052, 1.4, 5.902], [0.29, 0.292, 7.56], [9.205, 1.531, 10.594]], "Si": [[4.311, 1.376, 10.425], [9.28, 9.202, 7.655], [2.616, 5.748, 8.484], [7.7, 3.54, 0.8], [0.305, 5.685, 3.741], [9.272, 7.381, 5.395], [5.314, 4.475, 2.371], [6.176, 0.871, 8.573], [0.72, 1.512, 0.817], [0.379, 1.557, 3.566], [5.036, 7.525, 2.027], [7.894, 4.8, 6.37], [9.123, 9.61, 10.537], [0.0, 6.243, 9.94], [2.369, 5.576, 5.545], [2.781, 0.241, 4.231], [8.203, 5.413, 9.273], [5.171, 4.306, 5.246], [9.302, 3.644, 3.625]], "Ti": [[0.201, 9.882, 1.959], [6.173, 9.931, 0.103], [2.546, 10.247, 8.715], [4.486, 1.752, 1.941], [2.032, 8.085, 3.541]]}}, "run_times": ["melt and quench on the learned potential PET-MAD-S 1.6 (with VASP's single points, to correct its pressure), 6 runs (97 to 103 atoms): 6,546 to 9,754 s each on 4 vCPUs (AMD EPYC).", "r²SCAN+rVV10 relaxation in VASP, 6 runs (97 to 103 atoms): 338 to 1,916 s each on 16 vCPUs (AMD EPYC, Intel Xeon).", "r²SCAN response to a field in VASP, 4 runs (97 to 103 atoms): 1,600 to 3,538 s each on 16 vCPUs (AMD EPYC, Intel Xeon).", "r²SCAN+rVV10 force constants in VASP, 4 runs (97 to 103 atoms): 842 to 1,169 s each on 16 vCPUs (AMD EPYC).", "r²SCAN+rVV10 elastic constants in VASP, 5 runs (97 to 103 atoms): 913 to 1,386 s each on 16 vCPUs (AMD EPYC, Intel Xeon).", "HSE06 levels in VASP, 4 runs (97 to 103 atoms): 236 to 263 s each on 16 vCPUs (AMD EPYC, Intel Xeon).", "r²SCAN optical spectrum in VASP, 4 runs (97 to 103 atoms): 531 to 3,849 s each on 16 vCPUs (AMD EPYC, Intel Xeon).", "r²SCAN response to a field in VASP (again, by damped steps, as the Born charges had missed their sum rule) (97 atoms): 1,914 s on 16 vCPUs (Intel Xeon).", "r²SCAN+rVV10 elastic constants in VASP, with no result: 1,666 s on 16 vCPUs (AMD EPYC).", "r²SCAN response to a field in VASP (again, by damped steps, as the Born charges had missed their sum rule), with no result: 5,177 s on 16 vCPUs (AMD EPYC)."]}